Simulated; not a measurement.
{"formula": "Dy2Cr2C3", "space_group": "C2/m", "property": "altermagnetism and spin splitting", "method": {"name": "r²SCAN", "program": "our DFT code", "known_error": "Its classing of a given order agreed with a second analysis for all 137 antiferromagnets in our tests, so it is as sure as the calculated order and structure."}, "notes": ["In the calculated order, spins are opposed in all of the Cr–Cr pairs at 2.62 Å and in none at 3.39 Å. The real crystal's pattern can be another.", "The class leaves out the moments of the 4f electrons that are held in the core, and so holds only while those have no order of their own.", "The remaining notes are on the crystal's structure and ground state.", "Dy is calculated as trivalent, with its 4f electrons held in the core, so their moment and levels are left out. Its PAW file is pslibrary's, regenerated with an added f projector that was set by agreement with VASP.", "r²SCAN can give a metal moments that are too large, or that the real one lacks, and can choose the wrong order."], "structure": {"cell": {"a": 10.382, "b": 3.387, "c": 5.54, "beta": 105.72}, "sites": [["Dy", "4i", 0.3944, 0, 0.6828], ["Cr", "4i", 0.1563, 0, 0.8901], ["C", "2a", 0, 0, 0], ["C", "4i", 0.2869, 0, 0.2287]], "relaxed_in": "r²SCAN", "starting_structure": "a calculated one from the Materials Project"}, "values": {"is_altermagnet_without_4f_moments": false, "largest_spin_moment_within_a_sphere_without_4f_moments_μB": 0.76}, "ground_state": {"method": "r²SCAN", "program": "our DFT code", "energy_above_hull_meV_per_atom": 0, "magnetic_order_without_4f_moments": "antiferromagnetic"}, "notes_on_the_results": {"notes": ["It isn't an altermagnet, since a translation takes one spin's atoms to the other's, which makes the two spins' bands the same at every k-point. None of the orders that were searched is one."]}}